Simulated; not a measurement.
{"material": "amorphous SiO₂/largely crystalline HfO₂ with an oxide layer of 50% Li and 50% Ti", "family": "dipole layers between amorphous silica and largely crystalline hafnia", "design": {"dopant": "Li", "codopant": "Ti", "share": 50}, "added_cations_1e14_per_cm2": {"Li": 3.63, "Ti": 3.63}, "method": "Learned potentials made this structure. NEP89 quenched the two films, and PET-MAD relaxed them, and then, with every mass set to 25 u, melted the middle of the stack at 5000 K, held it at 3200 K for 4.5 ps, cooled it to 1400 K in 9 ps and then to 100 K, and relaxed it. r²SCAN at 500 eV (PAW, Γ point, dipole correction) then relaxed it for up to 12 steps, towards 0.12 eV/Å. Atoms tagged 0 stayed where the potentials put them, and those tagged 2 moved as one body. The undoped stacks' and crystalline oxides' values were calculated beforehand in the DFT code, with the same PAW files. A threshold shift is the vacuum step of a blank, which is the same stack with a layer of HfO₂, less this stack's.", "check_against_measurements": "This method missed its check: for six elements, differences between mean shifts were 0.32 V off, where 0.25 was allowed and predicting no change gives 0.44. That supports a large change's direction, and not its size. The other quantities are unchecked. No measured shift was compared for Li. Measured with Ti alone, in other stacks: about +0.25 V for 1 nm of its oxide (Maeng et al., Applied Physics Letters 96, 082905, 2010).", "limits": "There is no silicon channel, gate metal or fixed charge, and the layer was put at the interface by hand. The potentials have no explicit long-range electrostatics. PET-MAD's energies favour large dipoles more than r²SCAN's do, so it probably exaggerates differences between layers. The slab's free faces can set its gap. The melt's height is fixed by an assumed volume for each oxide, which the added thickness mostly repeats.", "note": "This is one small glass. Its step scatters from glass to glass by 0.6 to 1.2 V, depending on the layer, so only the mean of many is a prediction. A state's shares are as the DFT code divides it among the atoms, and another division would give other shares.", "zero_of_the_shifts": "The blank only adds HfO₂ to HfO₂, which should shift nothing, yet its vacuum step lies 0.26 ± 0.05 V from that of the stack with no layer, for an unknown cause. So the zero of these shifts is unsure by about that much, and those from the blank were mostly more negative than the measured ones.", "threshold_shift_of_all_cells_V": {"mean": -0.652, "standard_error": 0.075, "cells": 128, "mean_from_the_stack_with_no_layer": -0.387}, "r2SCAN": {"vacuum_step_hafnia_less_silica_eV": -2.184, "slab_gap_eV": 2.927, "highest_filled_state_shares": {"O": 0.93, "Si": 0.04, "Hf": 0.0, "Li": 0.03, "Ti": 0.0}, "lowest_empty_state_shares": {"O": 0.24, "Si": 0.0, "Hf": 0.07, "Li": 0.0, "Ti": 0.68}, "threshold_shift_V": 0.343, "largest_force_left_eV_per_angstrom": 0.111, "dopants": {"Li": {"effective_coordination_number": 2.89, "oxygen_bond_angstrom": 1.905, "share_of_its_oxygens_on_Si": 0.45, "share_of_its_oxygens_on_Hf": 0.64}, "Ti": {"effective_coordination_number": 4.08, "oxygen_bond_angstrom": 1.828, "share_of_its_oxygens_on_Si": 0.53, "share_of_its_oxygens_on_Hf": 0.47}}, "Si_O_Si_bridges": 40, "oxygens_on_one_Si": 16, "O_O_bonds": 0}, "structure_from_the_learned_potentials": {"cell_angstrom": [10.5, 10.5, 28.0], "elements": "O Si O Si O O Si Si O Si O Si O O O O Si O O O O Si Si O O O Si O O O O O Si O O O O Si O O O O Si O O Si Si Si O O O Si O O Si O O O O O O Si Si O O O O O Si Si Si Si O Hf O O Hf O O O Hf Hf O O O Hf O Hf O Hf O O Hf O O O O Hf O O O O O Hf Hf O O Hf Hf O O Hf Hf O Hf O O Hf O O O O O O O O Hf O Hf O Hf O O O O O O Hf O O O Hf Hf Hf Li Li Ti O O Li Li O Ti O O O O O O Ti Ti O", "tags": "001110000111110001010111100110010101011101101011111100110110000000000011112222222112121111212222121111112121222222222121111222211122121211112111111111111111111111", "positions_angstrom": [[10.264, 2.8, 5.399], [2.263, 7.018, 6.943], [2.7, 4.53, 12.866], [6.785, 1.164, 12.095], [3.732, 7.196, 10.993], [3.798, 2.827, 8.188], [10.419, 5.594, 7.438], [8.931, 3.667, 5.907], [3.517, 6.931, 5.94], [4.967, 8.037, 16.623], [5.167, 1.562, 9.892], [3.995, 2.663, 9.784], [8.573, 4.735, 11.057], [4.582, 9.484, 10.477], [2.628, 7.058, 8.524], [5.298, 7.05, 7.764], [6.586, 6.3, 8.356], [7.855, 0.734, 13.207], [7.691, 7.498, 8.421], [8.732, 7.137, 10.7], [1.378, 5.684, 6.76], [1.448, 1.837, 11.464], [4.31, 8.543, 11.771], [9.207, 2.495, 9.944], [0.601, 0.533, 10.881], [4.754, 1.205, 6.247], [3.985, 2.627, 6.584], [6.83, 0.038, 10.907], [1.694, 1.585, 13.051], [5.816, 10.239, 8.217], [1.142, 0.468, 6.029], [3.646, 8.385, 15.747], [9.658, 3.0, 8.469], [10.347, 4.136, 15.106], [2.437, 2.69, 6.035], [0.822, 3.372, 11.38], [10.167, 6.987, 8.215], [7.639, 6.023, 11.11], [4.346, 3.978, 10.554], [5.369, 1.515, 12.91], [7.506, 3.908, 5.121], [1.398, 8.43, 10.481], [5.612, 0.039, 9.814], [3.308, 9.922, 7.339], [2.763, 1.884, 10.537], [5.055, 7.336, 6.177], [0.54, 9.712, 9.927], [9.074, 7.718, 9.227], [6.486, 5.849, 9.91], [7.171, 2.599, 11.482], [9.512, 9.221, 9.619], [1.41, 4.83, 11.976], [1.452, 8.335, 6.435], [1.031, 9.946, 8.435], [2.308, 7.124, 10.126], [3.028, 9.108, 12.61], [5.306, 8.948, 5.953], [1.625, 5.762, 10.639], [6.778, 6.28, 12.417], [5.923, 6.235, 5.311], [10.247, 4.506, 8.621], [1.723, 9.815, 7.014], [6.281, 4.722, 5.882], [6.855, 5.044, 7.372], [4.933, 3.802, 5.954], [8.547, 2.899, 7.29], [9.44, 5.187, 6.217], [0.447, 2.175, 7.884], [0.943, 2.064, 6.314], [4.836, 10.209, 6.911], [9.312, 3.011, 14.477], [8.66, 3.185, 11.341], [0.362, 7.246, 15.607], [0.535, 8.862, 16.842], [0.53, 6.137, 22.815], [0.525, 8.579, 22.877], [9.279, 2.191, 22.454], [2.275, 6.186, 20.857], [4.025, 6.136, 22.814], [2.276, 0.939, 20.873], [2.276, 7.432, 22.446], [3.774, 3.554, 17.265], [9.238, 3.087, 12.882], [9.276, 8.911, 21.064], [4.296, 1.72, 17.841], [5.778, 2.191, 22.454], [3.953, 10.193, 19.28], [5.732, 0.387, 18.548], [9.243, 5.048, 17.197], [2.449, 6.352, 18.666], [5.773, 6.19, 20.856], [2.374, 5.162, 17.037], [0.529, 4.774, 21.339], [2.276, 3.657, 21.057], [7.527, 8.579, 22.879], [0.527, 3.336, 22.873], [7.562, 10.087, 19.242], [9.276, 7.435, 22.447], [7.961, 3.058, 15.385], [2.01, 2.846, 18.431], [4.455, 7.07, 17.866], [9.709, 8.036, 18.089], [9.693, 2.589, 17.873], [9.108, 6.33, 18.735], [4.027, 10.025, 21.355], [1.584, 0.291, 16.929], [9.279, 6.187, 20.86], [0.619, 3.951, 17.279], [7.528, 10.027, 21.357], [5.778, 3.661, 21.06], [7.528, 0.894, 22.832], [2.277, 2.189, 22.455], [0.527, 10.026, 21.356], [9.28, 3.657, 21.055], [7.53, 4.773, 21.336], [0.53, 0.892, 22.831], [4.025, 8.577, 22.875], [9.159, 0.782, 18.653], [4.028, 0.891, 22.83], [6.31, 0.846, 15.643], [3.97, 4.892, 19.185], [9.178, 10.261, 16.868], [1.966, 2.92, 15.946], [5.778, 8.915, 21.067], [7.53, 3.336, 22.87], [5.777, 0.943, 20.873], [5.776, 7.433, 22.446], [0.486, 0.019, 19.22], [8.111, 0.218, 15.078], [8.369, 6.331, 14.409], [4.026, 4.773, 21.338], [2.276, 8.912, 21.064], [7.6, 4.73, 19.225], [9.278, 0.938, 20.874], [7.269, 7.13, 18.409], [7.525, 6.138, 22.81], [1.197, 9.622, 14.782], [2.345, 0.879, 18.685], [0.609, 5.3, 19.024], [7.794, 8.879, 14.57], [4.026, 3.334, 22.871], [7.741, 3.568, 17.348], [1.438, 1.237, 14.998], [5.849, 5.826, 18.754], [7.842, 8.761, 17.793], [4.847, 5.629, 10.909], [6.834, 7.439, 14.005], [5.889, 7.179, 15.582], [3.48, 0.524, 14.817], [2.746, 4.174, 14.604], [4.088, 3.472, 12.285], [5.435, 8.371, 12.921], [4.993, 1.597, 14.701], [1.88, 8.081, 18.05], [4.427, 3.2, 15.307], [5.8, 4.324, 17.358], [9.908, 1.515, 14.875], [5.742, 9.315, 17.278], [7.246, 1.84, 18.21], [2.917, 9.301, 14.377], [10.085, 6.016, 14.533], [0.341, 5.689, 12.906]]}, "structure_after_r2SCAN": {"cell_angstrom": [10.5, 10.5, 28.0], "elements": "O Si O Si O O Si Si O Si O Si O O O O Si O O O O Si Si O O O Si O O O O O Si O O O O Si O O O O Si O O Si Si Si O O O Si O O Si O O O O O O Si Si O O O O O Si Si Si Si O Hf O O Hf O O O Hf Hf O O O Hf O Hf O Hf O O Hf O O O O Hf O O O O O Hf Hf O O Hf Hf O O Hf Hf O Hf O O Hf O O O O O O O O Hf O Hf O Hf O O O O O O Hf O O O Hf Hf Hf Li Li Ti O O Li Li O Ti O O O O O O Ti Ti O", "tags": "001110000111110001010111100110010101011101101011111100110110000000000011112222222112121111212222121111112121222222222121111222211122121211112111111111111111111111", "positions_angstrom": [[10.264, 2.8, 5.399], [2.263, 7.018, 6.943], [2.688, 4.428, 12.886], [6.792, 0.886, 12.034], [3.798, 7.057, 10.876], [3.798, 2.827, 8.188], [10.419, 5.594, 7.438], [8.931, 3.667, 5.907], [3.517, 6.931, 5.94], [4.787, 7.389, 16.423], [5.207, 1.506, 9.903], [3.993, 2.561, 9.774], [8.52, 4.529, 11.09], [4.566, 9.427, 10.466], [2.628, 7.058, 8.524], [5.298, 7.05, 7.764], [6.586, 6.3, 8.356], [7.871, 0.389, 13.1], [7.691, 7.498, 8.421], [8.708, 6.958, 10.686], [1.378, 5.684, 6.76], [1.509, 1.676, 11.389], [4.333, 8.39, 11.686], [9.167, 2.383, 9.881], [0.582, 0.413, 10.887], [4.754, 1.205, 6.247], [3.985, 2.627, 6.584], [6.881, -0.141, 10.778], [1.805, 1.387, 12.971], [5.816, 10.239, 8.217], [1.142, 0.468, 6.029], [3.435, 7.682, 15.587], [9.658, 3.0, 8.469], [10.309, 3.631, 14.951], [2.437, 2.69, 6.035], [0.93, 3.214, 11.288], [10.167, 6.987, 8.215], [7.616, 5.829, 11.054], [4.282, 3.837, 10.638], [5.328, 1.058, 12.791], [7.506, 3.908, 5.121], [1.402, 8.326, 10.455], [5.597, -0.028, 9.788], [3.308, 9.922, 7.339], [2.774, 1.662, 10.401], [5.055, 7.336, 6.177], [0.553, 9.616, 9.913], [9.066, 7.65, 9.25], [6.483, 5.727, 9.854], [7.123, 2.389, 11.545], [9.519, 9.124, 9.688], [1.45, 4.663, 11.906], [1.452, 8.335, 6.435], [1.031, 9.946, 8.435], [2.323, 7.03, 10.105], [2.979, 8.822, 12.484], [5.306, 8.948, 5.953], [1.658, 5.665, 10.624], [6.644, 5.985, 12.308], [5.923, 6.235, 5.311], [10.247, 4.506, 8.621], [1.723, 9.815, 7.014], [6.281, 4.722, 5.882], [6.855, 5.044, 7.372], [4.933, 3.802, 5.954], [8.547, 2.899, 7.29], [9.44, 5.187, 6.217], [0.447, 2.175, 7.884], [0.943, 2.064, 6.314], [4.836, 10.209, 6.911], [9.309, 2.496, 14.3], [8.597, 2.965, 11.288], [0.308, 6.7, 15.477], [0.407, 8.301, 16.704], [0.374, 5.395, 22.564], [0.369, 7.837, 22.626], [9.124, 1.449, 22.203], [2.12, 5.444, 20.606], [3.87, 5.394, 22.563], [2.121, 0.197, 20.622], [2.12, 6.69, 22.195], [3.605, 2.902, 17.064], [9.326, 2.695, 12.722], [9.12, 8.169, 20.812], [4.144, 1.08, 17.649], [5.623, 1.449, 22.203], [3.822, 9.505, 19.038], [5.586, -0.268, 18.303], [9.069, 4.413, 16.977], [2.301, 5.704, 18.439], [5.618, 5.448, 20.605], [2.218, 4.532, 16.818], [0.373, 4.032, 21.087], [2.121, 2.915, 20.806], [7.372, 7.837, 22.628], [0.372, 2.594, 22.622], [7.408, 9.394, 18.99], [9.121, 6.693, 22.196], [7.932, 2.457, 15.174], [1.854, 2.186, 18.248], [4.301, 6.408, 17.666], [9.522, 7.402, 17.849], [9.54, 1.946, 17.673], [8.947, 5.694, 18.496], [3.871, 9.283, 21.104], [1.501, -0.332, 16.718], [9.124, 5.445, 20.609], [0.462, 3.309, 17.102], [7.372, 9.285, 21.106], [5.623, 2.919, 20.808], [7.373, 0.152, 22.58], [2.122, 1.447, 22.204], [0.371, 9.284, 21.104], [9.125, 2.915, 20.804], [7.375, 4.031, 21.085], [0.375, 0.15, 22.58], [3.869, 7.835, 22.624], [9.002, 0.134, 18.452], [3.873, 0.149, 22.579], [6.198, 0.356, 15.539], [3.824, 4.192, 18.943], [9.101, 9.695, 16.661], [1.847, 2.298, 15.81], [5.622, 8.173, 20.816], [7.375, 2.594, 22.618], [5.622, 0.201, 20.622], [5.621, 6.691, 22.195], [0.341, -0.689, 18.964], [8.027, -0.191, 14.951], [8.278, 5.92, 14.264], [3.871, 4.031, 21.087], [2.12, 8.17, 20.813], [7.448, 4.04, 18.99], [9.122, 0.196, 20.623], [7.102, 6.461, 18.203], [7.37, 5.396, 22.558], [1.048, 9.076, 14.557], [2.224, 0.227, 18.467], [0.448, 4.634, 18.799], [7.699, 8.474, 14.476], [3.871, 2.592, 22.62], [7.599, 2.91, 17.147], [1.4, 0.669, 14.783], [5.697, 5.138, 18.505], [7.666, 8.089, 17.506], [4.883, 5.481, 10.926], [6.75, 7.048, 13.896], [5.762, 6.595, 15.392], [3.391, -0.13, 14.715], [2.49, 3.677, 14.513], [4.151, 3.396, 12.396], [5.424, 8.157, 12.85], [4.852, 1.014, 14.54], [1.708, 7.438, 17.914], [4.257, 2.614, 15.09], [5.667, 3.654, 17.113], [9.898, 1.004, 14.69], [5.56, 8.679, 17.033], [7.121, 1.189, 18.037], [2.763, 8.676, 14.236], [9.983, 5.534, 14.404], [0.255, 5.392, 12.787]]}, "run_times": ["melt and quench of 2 cells with the learned potential PET-MAD, 64 runs (162 atoms): 2,114 to 5,623 s each on 4 vCPUs (AMD EPYC, Intel Xeon).", "r²SCAN relaxation, 128 runs (162 atoms): 72 to 1,006 s each on 16 vCPUs (AMD EPYC, Intel Xeon).", "HSE06 single point, 4 runs (162 atoms): 407 to 1,090 s each on 16 vCPUs (AMD EPYC, Intel Xeon)."]}